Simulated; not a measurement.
{"title": "Ag dissolved in ZrC", "series": ["Ag in conducting carbides, between the sites", "Ag in conducting carbides, on a metal's site", "Ag in conducting carbides, on a non-metal's site", "Guests in ZrC, between the sites", "Guests in ZrC, on the C site", "Guests in ZrC, on the Zr site"], "method": "Plane-wave PAW DFT in our DFT code, in a neutral periodic cell of the ideal crystal, of fixed size, at 0 K, with no zero-point energy or spin–orbit coupling. The learned potentials PET-MAD-S 1.6 and PET-OMat-S 1.0 proposed starting structures, and give none of the values. r²SCAN relaxed them with quicker settings: a 2×2×2 k-mesh, a smearing of 0.2 eV, coarser grids, larger cores for a host's late metals, and plane waves that fade out around 390 eV. r²SCAN's energies are single points at those structures, on a 5×5×5 mesh (interpolated from a coarser one) with that cutoff at 450 eV and a search for lower electronic and magnetic states, and are extrapolated from a smearing of 0.1 eV to none. PBEsol, RPBE and optB86b-vdW gave single points on the coarse mesh, with spin only where r²SCAN has moments and with those structures stretched to each one's own lattice, and take r²SCAN's correction for the mesh.", "definitions": "A solution energy is that of putting one guest atom in the crystal, and is positive where that costs energy. The guest comes from face-centred cubic Ag. A removed host atom goes to a reservoir at either of two limits. Each is where the host meets that pure element (hexagonal close-packed Zr; diamond) or, if that comes first, where the other element's vacancies cost nothing. Each method has its own limits, which are named as in r²SCAN. These are outer bounds, which ignore antisites, the host's other compounds and any that the guest would form. A relaxation volume is by how much the defect would swell a free crystal, from the cell's pressure. The strain energy is roughly what that swelling would take off the solution energy, and hasn't been taken off. A route's highest saddle includes the making of any vacancy, and so is its activation energy in equilibrium, along its easiest direction. Routes and sites that aren't listed aren't compared, and may be lower.", "known_errors": "These solution energies haven't been checked against measurements. Interstitials' barriers in compounds haven't been checked against measurements. In compounds, activation energies were on average 51% off the measured ones, and 9 of 10 were too high. That misses our mark for the values. In tests, a final mesh 1.6 times as dense moved 9 solution energies by 0.03 eV on average (0.9% of their size, and 0.06 eV at most). Cells of twice the size moved 15 solution energies by 0.05 eV on average (1.4% of their size, and 0.19 eV at most). VASP in our DFT code's place moved 9 solution energies by 0.01 eV on average (0.3% of their size, and 0.03 eV at most).", "doubts": ["Some of these results are doubtful; see the notes after them."], "host": {"name": "ZrC", "structure": "rock salt", "space_group": "Fm-3m (225)", "r²SCAN lattice constants, Å": [4.712, 4.712, 4.712], "r²SCAN bulk modulus, GPa": 230, "supercell": "128 sites, at least 13.33 Å from their images", "formation energy, eV per atom": {"r²SCAN": -1.06, "PBEsol": -0.93, "RPBE": -0.92, "optB86b-vdW": -0.99}, "r²SCAN mean Bader charges, e": {"Zr": 2.0, "C": -2.0}, "r²SCAN chemical potentials, in eV from the pure elements'": {"Zr-rich (where C vacancies cost nothing)": {"Zr": -0.98, "C": -1.14}, "C-rich": {"Zr": -2.13, "C": 0.0}}}, "sites": {"on the Zr site": {"solution energy, eV": {"against pure Zr": {"r²SCAN": 7.53, "PBEsol": 7.3, "RPBE": 7.13, "optB86b-vdW": 7.26}, "Zr-rich (where C vacancies cost nothing)": {"r²SCAN": 6.55, "PBEsol": 6.4, "RPBE": 6.17, "optB86b-vdW": 6.47}, "C-rich": {"r²SCAN": 5.41, "PBEsol": 5.43, "RPBE": 5.29, "optB86b-vdW": 5.29}}, "agreement": "r²SCAN, PBEsol, RPBE and optB86b-vdW put its value against pure Zr from 7.13 to 7.53 eV, a spread of 5% of r²SCAN's value.", "in r²SCAN": {"guest's nearest atoms' distances, Å": {"C": [2.43, 2.43, 2.43, 2.43, 2.43, 2.43]}, "guest's Bader charge, e": 0.46, "guest's Bader volume, Å³": 15.0, "guest's moment, μB": 0.0, "relaxation volume, Å³": -0.4, "those distances in the perfect crystal, Å": {"C": [2.36, 2.36, 2.36, 2.36, 2.36, 2.36]}, "guest's distance from the site, Å": 0.0, "largest move of a host atom, Å": 0.07, "strain energy of the fixed cell, eV": 0.0, "atoms around the guest (x y z from it, Å)": "C 0.00 0.00 -2.43; C 0.00 0.00 2.43; C -2.43 0.00 0.00; C 0.00 -2.43 0.00; C 2.43 0.00 0.00; C 0.00 2.43 0.00; Zr -2.35 -2.35 0.00; Zr -2.35 0.00 -2.35; Zr 0.00 -2.35 -2.35; Zr -2.35 0.00 2.35; Zr 2.35 0.00 2.35; Zr 0.00 2.35 2.35; Zr 2.35 -2.35 0.00; Zr -2.35 2.35 0.00; Zr 0.00 2.35 -2.35; Zr 0.00 -2.35 2.35; Zr 2.35 0.00 -2.35; Zr 2.35 2.35 0.00"}}, "on the C site": {"solution energy, eV": {"against pure C": {"r²SCAN": 4.5, "PBEsol": 4.33, "RPBE": 4.34, "optB86b-vdW": 4.4}, "Zr-rich (where C vacancies cost nothing)": {"r²SCAN": 3.36, "PBEsol": 3.36, "RPBE": 3.47, "optB86b-vdW": 3.22}, "C-rich": {"r²SCAN": 4.5, "PBEsol": 4.33, "RPBE": 4.34, "optB86b-vdW": 4.4}}, "agreement": "r²SCAN, PBEsol, RPBE and optB86b-vdW put its value against pure C from 4.33 to 4.50 eV, a spread of 4% of r²SCAN's value.", "in r²SCAN": {"guest's nearest atoms' distances, Å": {"Zr": [2.6, 2.6, 2.6, 2.6, 2.6, 2.6], "C": [3.33, 3.33, 3.33, 3.33, 3.33, 3.33, 3.33, 3.33, 3.34, 3.34, 3.34, 3.34]}, "guest's Bader charge, e": -0.86, "guest's Bader volume, Å³": 19.2, "guest's moment, μB": 0.0, "relaxation volume, Å³": 16.1, "those distances in the perfect crystal, Å": {"Zr": [2.36, 2.36, 2.36, 2.36, 2.36, 2.36]}, "guest's distance from the site, Å": 0.0, "largest move of a host atom, Å": 0.24, "strain energy of the fixed cell, eV": 0.11, "atoms around the guest (x y z from it, Å)": "Zr -2.60 0.00 0.00; Zr 0.01 2.60 0.00; Zr 0.00 0.00 -2.60; Zr 0.00 0.00 2.60; Zr 0.00 -2.60 0.00; Zr 2.60 0.00 0.00; C -2.35 0.00 -2.36; C -2.35 -2.36 0.00; C 0.00 -2.36 -2.36; C 0.00 2.36 2.36; C 2.36 2.36 0.00; C -2.36 2.36 0.00; C 2.36 0.00 2.36; C -2.36 0.00 2.36; C 0.00 2.36 -2.36; C 2.36 0.00 -2.36; C 0.00 -2.36 2.36; C 2.36 -2.36 0.00"}}, "added, as an interstitial": {"solution energy, eV": {"r²SCAN": 7.25, "PBEsol": 6.9, "RPBE": 6.95, "optB86b-vdW": 7.13}, "agreement": "r²SCAN, PBEsol, RPBE and optB86b-vdW put it from 6.90 to 7.25 eV, a spread of 5% of r²SCAN's value.", "in r²SCAN": {"form": "The guest is on a site of C, 0.16 Å from its centre. Empty or shared site: C (3.2 Å from the guest). An atom of C (2.5 Å from the guest) lies off the sites, 1.26 Å from an atom of C. An atom of C (3.6 Å from the guest) lies off the sites, 1.26 Å from an atom of C.", "guest's nearest atoms' distances, Å": {"C": [2.55, 3.26, 3.26, 3.28, 3.28], "Zr": [2.58, 2.6, 2.6, 2.61, 2.67, 2.69]}, "guest's Bader charge, e": -0.75, "guest's Bader volume, Å³": 18.7, "guest's moment, μB": 0.0, "relaxation volume, Å³": 26.9, "atoms around the guest (x y z from it, Å)": "C -2.04 0.00 -1.53; Zr 0.19 0.00 -2.57; Zr 0.12 -2.60 0.12; Zr 0.12 2.60 0.13; Zr -2.57 0.00 0.46; Zr 2.66 0.00 0.12; Zr 0.12 0.00 2.69; C 0.11 -2.35 -2.26; C 0.11 2.35 -2.26; C -2.26 -2.38 0.16; C -2.26 2.38 0.15; C 2.47 0.00 -2.28; C 2.46 2.36 0.10; C 2.47 -2.36 0.10; C 0.12 2.36 2.47; C 0.12 -2.36 2.47; C -2.23 0.00 2.61; C 2.47 0.00 2.45", "strain energy of the fixed cell, eV": 0.31}}}, "compared": {"Zr-rich (where C vacancies cost nothing)": {"lowest of these sites": {"r²SCAN": "C site", "PBEsol": "C site", "RPBE": "C site", "optB86b-vdW": "C site"}, "each route's highest saddle over the guest on its lowest site, or in a pair with a vacancy where that lies lower, eV": {"as an interstitial": {"r²SCAN": 6.5, "PBEsol": 6.57, "RPBE": 6.31, "optB86b-vdW": 6.71}, "by Zr vacancies": {"r²SCAN": 11.79, "PBEsol": 11.73, "RPBE": 10.37, "optB86b-vdW": 12.18}, "by C vacancies": {"r²SCAN": 3.42, "PBEsol": 3.25, "RPBE": 3.14, "optB86b-vdW": 3.36}}, "such a pair's depth under the lowest site, with its vacancy paid for and with no clusters, eV": {"on C sites": {"r²SCAN": 0.13, "PBEsol": 0.14, "RPBE": 0.14, "optB86b-vdW": 0.14}}, "lowest of these routes": {"r²SCAN": "by C vacancies", "PBEsol": "by C vacancies", "RPBE": "by C vacancies", "optB86b-vdW": "by C vacancies"}}, "C-rich": {"lowest of these sites": {"r²SCAN": "C site", "PBEsol": "C site", "RPBE": "C site", "optB86b-vdW": "C site"}, "each route's highest saddle over the guest on its lowest site, eV": {"as an interstitial": {"r²SCAN": 5.22, "PBEsol": 5.47, "RPBE": 5.3, "optB86b-vdW": 5.39}, "by Zr vacancies": {"r²SCAN": 8.23, "PBEsol": 8.69, "RPBE": 7.61, "optB86b-vdW": 8.48}, "by C vacancies": {"r²SCAN": 4.43, "PBEsol": 4.08, "RPBE": 3.88, "optB86b-vdW": 4.42}}, "lowest of these routes": {"r²SCAN": "by C vacancies", "PBEsol": "by C vacancies", "RPBE": "by C vacancies", "optB86b-vdW": "by C vacancies"}}}, "notes_on_the_results": {"doubts": ["The route by Zr vacancies has doubts, which its own record lists.", "The route by C vacancies has doubts, which its own record lists."]}, "run_times": ["r²SCAN relaxation of the perfect supercell, in our DFT code (128 atoms): 56 s on 16 vCPUs (AMD EPYC).", "r²SCAN single points at the full cutoff, on the fine mesh with a search for lower electronic states, and on the coarse mesh, in our DFT code, 7 runs (128 to 129 atoms): 455 to 2,284 s each on 16 vCPUs (AMD EPYC, Intel Xeon).", "single points in PBEsol, RPBE, optB86b-vdW, in our DFT code, 4 runs (128 to 129 atoms): 114 to 1,849 s each on 8 vCPUs (AMD EPYC, Intel Xeon).", "relaxations of a reference crystal or molecule in each functional, in our DFT code, 8 runs (1 to 8 atoms): 5 to 16 s each on 8 vCPUs (AMD EPYC, Intel Xeon).", "a search for single sites' forms with the learned potential PET-OMat-S 1.0, which only proposes structures, 2 runs (128 atoms): 53 to 100 s each on 4 vCPUs (AMD EPYC, Intel Xeon).", "r²SCAN relaxations of one site, in our DFT code, 2 runs (128 atoms): 79 to 102 s each on 8 vCPUs (AMD EPYC).", "a search for forms and paths with the learned potential PET-OMat-S 1.0, which only proposes structures (129 atoms): 922 s on 8 vCPUs (Intel Xeon).", "a stretch of the search for the lowest path, which is many r²SCAN relaxations and elastic bands, in our DFT code, 2 runs (129 atoms): 2 to 3,799 s each on 16 vCPUs (AMD EPYC).", "single points in HSE06, in our DFT code (129 atoms): 53 s on one H100."]}